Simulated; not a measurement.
{"film": "amorphous MgAl₂O₄", "guest": "Re", "method": "Plane-wave PAW DFT in our DFT code, at Γ, in fixed periodic cells with one added atom of the guest. Many starts were proposed by a learned potential, and r²SCAN found every structure here, with a cutoff of 330 eV, coarse grids and a held total spin. Energies are single points at those structures, with a free spin and the program's search for lower electronic states, in r²SCAN, r²SCAN+rVV10 and PBEsol at 570 eV, and in HSE06 and DD-PBE0 at 510 eV. (The cutoffs are smooth, and the program's warnings quote their upper ends, 10% higher.) Another method may prefer another site, spin or path than r²SCAN's. DD-PBE0 is PBE0 with 1/ε∞ of exact exchange, here 0.36. A full shell with a wide gap was tested for a magnetic state only in r²SCAN. There is no spin–orbit coupling, and no thermal or zero-point term. A cell's highest filled and lowest empty Kohn–Sham levels are given where they lie at the guest, shifted for its images, which can put them outside the gap.", "cells": "The film is modelled by 6 periodic cells, with no surface, which were chosen from 8 for a low energy and a wide gap. First the learned potential PET-MAD-S 1.6 quenched them from the melt at a median rate of about 60 K/ps, with springs to keep hot anions from pairing. r²SCAN, in an earlier build of our DFT code, then aged each by keeping whichever of over 100 local disturbances lowered it, and r²SCAN+rVV10 relaxed it to zero stress. This record uses 2 of them.", "check_against_measurements": "We found no measured energy of solution or charge level to check these against. Ten ions' bonds in silica, two silicate glasses and As₂Se₃ were a mean of 3.7% from those in X-ray absorption, and mostly too long, which missed our mark of 3%. The measured ions have compensating charges nearby, which these lack, and six are in a glass of another composition.", "known_errors": "Cells scatter by a median 0.14 eV, and in 10 trials another seed's first search moved the stablest energy by a mean of 0.15 eV (each about 6% of a typical one), and at worst by 0.65 eV. In cells four times as large, 9 energies at charge +1 moved by a mean of 0.02 eV (about 1%), 16 at +2 by 0.10 eV (2%), and 10 at higher charges by 0.25 eV (5%), and at worst by 0.53 eV. About a tenth of charged sites have a potential that is centred away from the guest, and can be further off. VASP's r²SCAN, at the same structures, differed from 21 energies of solution by a mean of 0.04 eV (1.5%). A search twice as hard found a site over 0.1 eV lower for 16 of 81 charges, and ended that much higher for 3. Real films have rarer and deeper sites, and other defects, than a few small cells do, and their density may differ.", "film_alone": {"atoms_in_a_cell": {"Al": 30, "Mg": 15, "O": 60}, "density_g_per_cm3": 3.11, "r²SCAN_permittivity_at_Γ_as_a_median_of_three_cells": {"static": 8.49, "optical": 2.79}, "gap_at_Γ_eV": {"r²SCAN": 4.29, "r²SCAN+rVV10": 4.22, "PBEsol": 3.54, "HSE06": 5.33, "DD-PBE0": 7.17}}, "definitions": "An energy of solution is that of moving one atom from its own crystal (hcp Re, relaxed in each semilocal method on a dense mesh), or from the vacuum, to the lowest site found in a cell. Any electrons go to or from the middle of that method's gap. A real contact sets another Fermi level, and each eV higher adds the charge × 1 eV, so a negative energy needn't mean that the metal dissolves. A charge is the whole cell's, and needn't be the guest's oxidation state. Its images are corrected by Kumagai and Oba's scheme. Charges from 0 to +4 were tried. A learned potential relaxed over 100 starts in a cell, in its voids and its bonds, and at each charge r²SCAN relaxed the lowest few and some others. In cell 1 r²SCAN also started from low sites found there for V, Ni and Cr. In cell 2 r²SCAN also started from low sites found there for Sb, Ge and Os. The guest replaces no atom, so a slow reaction with the film could end lower. A charge has values only if r²SCAN leaves no loose electron, hole or spin in the film in at least half of the cells, though the film's own bonds may take up or give a pair of electrons. A level under 0 or over the gap lies in a band. Two of the film's atoms count as bonded up to 0.33 Å over their covalent radii's sum, unless both are Si, Ge, B or P and they share two or more N, O or C neighbours. A bond is listed as broken or made only if their distance also changes by over 0.5 Å, and a metal's contacts with metals, Si or Ge aren't listed.", "stablest_charge_at_mid-gap": {"r²SCAN": "+2", "r²SCAN+rVV10": "+2", "PBEsol": "+3", "HSE06": "+3", "DD-PBE0": "+3"}, "its_mean_energy_of_solution_eV": {"from_its_crystal": {"r²SCAN": 4.34, "r²SCAN+rVV10": 4.21, "PBEsol": 4.26}, "from_the_free_atom": {"r²SCAN": -3.16, "r²SCAN+rVV10": -3.75, "PBEsol": -4.53, "HSE06": -3.2, "DD-PBE0": -3.54}}, "references'_moments_μB": {"the_free_atom": 5.0}, "mean_charge_levels_over_the_valence_edge_eV": {"r²SCAN": {"+4/+3": 1.22, "+3/+2": 1.87, "+2/0": 3.1}, "r²SCAN+rVV10": {"+4/+3": 1.22, "+3/+2": 1.88, "+2/0": 3.09}, "PBEsol": {"+4/+3": 0.86, "+3/+2": 1.96, "+2/+1": 2.63, "+1/0": 2.9}, "HSE06": {"+4/+3": 2.09, "+3/+2": 2.68, "+2/0": 3.95}, "DD-PBE0": {"+4/+3": 3.21, "+3/+2": 3.66, "+2/0": 5.08}}, "methods_agree_on": {"the_stablest_charge": false, "the_sign_from_its_crystal": true, "the_sign_from_the_free_atom": true}, "by_charge": {"0": {"mean_from_its_crystal_eV": {"r²SCAN": 6.24, "r²SCAN+rVV10": 6.16, "PBEsol": 6.45}, "mean_from_the_free_atom_eV": {"r²SCAN": -1.26, "r²SCAN+rVV10": -1.8, "PBEsol": -2.33, "HSE06": -0.62, "DD-PBE0": -0.47}, "r²SCAN_lowest_sites": {"cell 1": {"from_its_crystal_eV": 6.5, "film's_bonds_changed": {"broken": {"Al–O": 12, "Mg–O": 8}, "made": {"Al–O": 14, "Mg–O": 11}}, "neighbours_Å": "O 2.01, O 2.02, Al 3.00, Mg 3.11, Mg 3.37", "guest's_Bader_charge_e": -0.05, "cell's_moment_μB": 3.0, "guest's_Hirshfeld_moment_μB": 2.56, "highest_filled_level": {"over_the_film's_valence_edge_eV": 2.97, "share_on_the_guest": 0.66}, "atoms_within_3.6_Å_of_the_guest_xyz": "O -1.51 0.07 -1.32; O 1.38 0.40 1.41; Al -1.57 -1.77 -1.43; O -0.86 2.75 -0.59; Al 0.73 2.57 -1.35; Mg 1.20 -1.28 2.49; Mg 1.23 -2.53 -1.32; Al 2.71 1.38 0.83; O 2.58 -1.21 -1.35; Al -2.53 1.80 -0.99; O -2.85 1.44 0.87; Mg -0.84 0.49 -3.18; O -0.54 2.14 2.50; Mg 2.12 0.15 -2.62; O 2.29 2.51 -0.45; O 0.90 1.75 -2.92"}, "cell 2": {"from_its_crystal_eV": 5.98, "film's_bonds_changed": {"broken": {"Mg–O": 1}, "made": {"Mg–O": 2}}, "neighbours_Å": "O 2.00, O 2.05, O 2.15, Al 2.46, O 2.75, Al 2.91", "guest's_Bader_charge_e": -0.16, "cell's_moment_μB": 3.0, "guest's_Hirshfeld_moment_μB": 2.19, "highest_filled_level": {"over_the_film's_valence_edge_eV": 2.28, "share_on_the_guest": 0.6}, "lowest_empty_level": {"over_the_film's_valence_edge_eV": 3.96, "share_on_the_guest": 0.52}, "atoms_within_3.6_Å_of_the_guest_xyz": "O -1.47 0.72 1.14; O 1.17 -0.83 -1.46; O -0.90 0.60 -1.86; Al 0.89 -2.29 -0.10; Al -0.62 -1.25 -2.23; Al -0.33 2.04 1.69; O 1.13 1.22 2.18; Al 0.84 -0.46 2.75; Mg 2.40 0.79 -1.46; Mg -2.80 0.54 -1.39; O -0.36 -2.87 -1.37; O -2.46 -2.05 0.63; O -0.87 -1.24 2.92; Al -1.28 -2.58 1.79; Al -0.09 1.71 -2.93; O -0.48 3.39 0.68; Al -2.06 0.24 2.84; O -2.42 -1.40 -2.26"}}}, "+1": {"mean_from_its_crystal_eV": {"r²SCAN": 5.3, "r²SCAN+rVV10": 5.2, "PBEsol": 5.32}, "mean_from_the_free_atom_eV": {"r²SCAN": -2.2, "r²SCAN+rVV10": -2.76, "PBEsol": -3.47, "HSE06": -1.89, "DD-PBE0": -1.91}, "r²SCAN_lowest_sites": {"cell 1": {"from_its_crystal_eV": 5.5, "charge_correction_in_that_eV": 0.13, "film's_bonds_changed": {"broken": {"Al–O": 5, "Mg–O": 2}, "made": {"Al–O": 6, "Mg–O": 5}}, "neighbours_Å": "O 2.07, O 2.11, O 2.13, O 2.16, Al 2.50", "guest's_Bader_charge_e": 0.47, "cell's_moment_μB": 2.0, "guest's_Hirshfeld_moment_μB": 1.63, "highest_filled_level": {"over_the_film's_valence_edge_eV": 2.53, "share_on_the_guest": 0.56}, "lowest_empty_level": {"over_the_film's_valence_edge_eV": 3.93, "share_on_the_guest": 0.68}, "atoms_within_3.6_Å_of_the_guest_xyz": "O 1.13 -0.40 -1.68; O -0.52 1.63 -1.24; O -0.76 1.20 1.59; O -0.31 -1.59 1.43; Al 0.67 -2.40 0.11; Al -0.81 2.46 0.33; Mg 2.80 -0.29 -0.43; Mg -1.72 -0.39 2.54; Mg 1.12 1.36 -2.59; O -0.14 -2.81 -1.46; O 2.40 -2.29 -0.11; Al 0.32 1.54 2.98; Al 0.60 -1.74 -2.85; Mg -1.83 1.10 -2.72; O -1.13 -0.88 -3.20; O 0.62 3.43 0.70"}, "cell 2": {"from_its_crystal_eV": 5.11, "charge_correction_in_that_eV": 0.22, "film's_bonds_changed": {"broken": {"Mg–O": 1}, "made": {"Mg–O": 1}}, "neighbours_Å": "O 2.00, O 2.04, O 2.06, O 2.26, Al 2.52", "guest's_Bader_charge_e": 0.44, "cell's_moment_μB": 2.0, "guest's_Hirshfeld_moment_μB": 1.58, "highest_filled_level": {"over_the_film's_valence_edge_eV": 1.75, "share_on_the_guest": 0.63}, "lowest_empty_level": {"over_the_film's_valence_edge_eV": 3.25, "share_on_the_guest": 0.62}, "atoms_within_3.6_Å_of_the_guest_xyz": "O -1.54 0.60 1.11; O -0.95 0.37 -1.77; O 1.10 -0.98 -1.44; O 0.92 0.74 1.93; Al 0.83 -2.38 -0.11; Al -0.46 1.90 1.76; Al -0.72 -1.44 -2.21; Mg 2.36 0.63 -1.51; Al 0.76 -0.70 2.94; Mg -2.89 0.36 -1.36; Al -0.18 1.52 -2.89; O -0.44 -3.00 -1.32; O -0.92 -1.40 2.87; O -0.52 3.22 0.72; O -2.53 -2.22 0.64; O 3.51 0.13 0.18; Al -2.14 0.06 2.82; Al -1.37 -2.76 1.80; Mg 2.93 1.13 1.72; O 2.33 2.52 -1.06"}}}, "+2": {"mean_from_its_crystal_eV": {"r²SCAN": 4.34, "r²SCAN+rVV10": 4.21, "PBEsol": 4.45}, "mean_from_the_free_atom_eV": {"r²SCAN": -3.16, "r²SCAN+rVV10": -3.75, "PBEsol": -4.33, "HSE06": -3.19, "DD-PBE0": -3.46}, "r²SCAN_lowest_sites": {"cell 1": {"from_its_crystal_eV": 4.42, "charge_correction_in_that_eV": 0.48, "film's_bonds_changed": {"broken": {"Al–O": 13, "Mg–O": 7}, "made": {"Al–O": 14, "Mg–O": 9}}, "neighbours_Å": "O 1.94, O 1.95, O 2.08, O 2.73, Al 2.83", "guest's_Bader_charge_e": 1.11, "cell's_moment_μB": 3.0, "guest's_Hirshfeld_moment_μB": 2.41, "highest_filled_level": {"over_the_film's_valence_edge_eV": 1.27, "share_on_the_guest": 0.58}, "lowest_empty_level": {"over_the_film's_valence_edge_eV": 3.32, "share_on_the_guest": 0.58}, "atoms_within_3.6_Å_of_the_guest_xyz": "O 1.64 -0.16 1.02; O -0.71 -0.81 -1.62; O -0.28 1.31 1.59; O -0.82 2.36 -1.08; Al 0.87 2.07 -1.71; O -2.66 0.94 0.36; Al -1.98 1.08 1.97; Al 2.93 0.86 0.39; Mg 1.43 -1.82 2.15; Al -2.53 1.48 -1.45; Mg -0.63 3.11 0.82; O 2.48 1.99 -0.87; O 2.49 -1.58 -1.53; Mg 1.32 1.20 2.82; Al -1.43 -2.40 -1.90; O -2.07 -0.49 2.76; O 1.07 1.16 -3.22"}, "cell 2": {"from_its_crystal_eV": 4.26, "charge_correction_in_that_eV": 0.59, "film's_bonds_changed": {"broken": {"Al–O": 2, "Mg–O": 10}, "made": {"Al–O": 3, "Mg–O": 8}}, "neighbours_Å": "O 1.96, O 2.07, O 2.09, O 2.12, Mg 2.77", "guest's_Bader_charge_e": 1.09, "cell's_moment_μB": 3.0, "guest's_Hirshfeld_moment_μB": 2.37, "highest_filled_level": {"over_the_film's_valence_edge_eV": 1.23, "share_on_the_guest": 0.63}, "lowest_empty_level": {"over_the_film's_valence_edge_eV": 3.36, "share_on_the_guest": 0.6}, "atoms_within_3.6_Å_of_the_guest_xyz": "O 1.58 1.13 0.26; O -0.97 1.51 1.03; O 1.56 -1.20 -0.68; O -1.99 -0.71 0.20; Mg 1.02 0.07 2.57; Al -2.62 1.07 0.32; Mg 0.55 2.80 0.44; Mg -0.96 -2.04 1.82; Al 1.64 -2.24 0.88; O -0.89 0.24 -2.81; Al 3.05 0.16 0.11; O 0.05 -3.09 0.44; O -1.01 -0.36 2.95; Al -1.23 1.91 -2.33; O 0.05 2.88 -1.54; Al 1.71 -1.76 -2.36; O 0.97 -2.16 2.54; O -2.60 2.13 -1.15; O 3.12 -1.19 1.25; O 0.15 -2.57 -2.49"}}}, "+3": {"mean_from_its_crystal_eV": {"r²SCAN": 4.61, "r²SCAN+rVV10": 4.43, "PBEsol": 4.26}, "mean_from_the_free_atom_eV": {"r²SCAN": -2.89, "r²SCAN+rVV10": -3.53, "PBEsol": -4.53, "HSE06": -3.2, "DD-PBE0": -3.54}, "r²SCAN_lowest_sites": {"cell 1": {"from_its_crystal_eV": 4.72, "charge_correction_in_that_eV": 1.39, "film's_bonds_changed": {"broken": {"Al–O": 13, "Mg–O": 7}, "made": {"Al–O": 13, "Mg–O": 10}}, "neighbours_Å": "O 1.86, O 1.92, O 2.06, O 2.08", "guest's_Bader_charge_e": 1.56, "cell's_moment_μB": 2.0, "guest's_Hirshfeld_moment_μB": 1.56, "highest_filled_level": {"over_the_film's_valence_edge_eV": 0.38, "share_on_the_guest": 0.63}, "lowest_empty_level": {"over_the_film's_valence_edge_eV": 2.04, "share_on_the_guest": 0.56}, "atoms_within_3.6_Å_of_the_guest_xyz": "O 1.53 -0.45 0.95; O -0.68 -0.98 -1.50; O -0.29 1.12 1.70; O -0.73 1.77 -0.83; Al 0.95 1.87 -1.67; O -2.73 0.69 0.48; Al -2.00 0.84 2.06; Al 2.90 0.64 0.46; Mg -0.68 2.92 0.97; Al -2.61 1.19 -1.35; O 2.53 1.79 -0.81; O 2.45 -1.78 -1.44; Mg 1.39 -2.06 2.26; Mg 1.27 1.02 3.00; Al -1.46 -2.56 -1.81; O 1.06 0.95 -3.16; Mg -0.66 -0.31 -3.49; O -2.07 -0.74 2.82"}, "cell 2": {"from_its_crystal_eV": 4.5, "charge_correction_in_that_eV": 1.3, "film's_bonds_changed": {"broken": {"Al–O": 2, "Mg–O": 12}, "made": {"Al–O": 3, "Mg–O": 10}}, "neighbours_Å": "O 1.99, O 2.07, O 2.08, O 2.08, O 2.12, O 2.19, Mg 2.96", "guest's_Bader_charge_e": 1.66, "cell's_moment_μB": 2.0, "guest's_Hirshfeld_moment_μB": 1.51, "highest_filled_level": {"over_the_film's_valence_edge_eV": 1.28, "share_on_the_guest": 0.55}, "lowest_empty_level": {"over_the_film's_valence_edge_eV": 2.76, "share_on_the_guest": 0.66}, "atoms_within_3.6_Å_of_the_guest_xyz": "O 0.03 1.24 1.56; O -1.47 -0.91 1.15; O 1.95 0.30 -0.65; O 0.80 -1.92 0.06; O -0.43 -0.69 -1.95; O 0.11 1.84 -1.18; Al -0.41 0.93 -2.65; Al 2.18 -1.66 -1.09; Mg -2.44 1.49 -0.79; Al -2.65 -1.38 -0.06; Al 1.33 0.69 2.64; Al 1.97 2.16 -1.21; Al -0.84 -1.39 2.75; Al -1.53 2.03 2.10; Al 3.48 0.41 0.40; O -2.10 -2.64 -1.08; O -3.36 -0.22 -1.17; Al 0.45 -3.40 0.99"}}}, "+4": {"mean_from_its_crystal_eV": {"r²SCAN": 5.53, "r²SCAN+rVV10": 5.31, "PBEsol": 5.16}, "mean_from_the_free_atom_eV": {"r²SCAN": -1.97, "r²SCAN+rVV10": -2.65, "PBEsol": -3.62, "HSE06": -2.63, "DD-PBE0": -3.16}, "r²SCAN_lowest_sites": {"cell 1": {"from_its_crystal_eV": 5.92, "charge_correction_in_that_eV": 3.07, "film's_bonds_changed": {"broken": {"Al–O": 1, "Mg–O": 6}, "made": {"Mg–O": 3}}, "neighbours_Å": "O 1.98, O 2.00, O 2.02, O 2.04, O 2.10, O 2.18", "guest's_Bader_charge_e": 2.22, "cell's_moment_μB": 3.0, "guest's_Hirshfeld_moment_μB": 2.27, "highest_filled_level": {"over_the_film's_valence_edge_eV": -0.37, "share_on_the_guest": 0.57}, "lowest_empty_level": {"over_the_film's_valence_edge_eV": 1.68, "share_on_the_guest": 0.66}, "atoms_within_3.6_Å_of_the_guest_xyz": "O -0.80 -1.81 -0.05; O 0.60 -0.65 -1.80; O 1.15 1.50 -0.71; O 1.58 -1.10 0.66; O -1.76 0.91 -0.70; O -0.71 1.18 1.69; Al 0.66 -2.72 0.57; Al -2.17 1.90 0.80; Al 2.16 1.96 0.69; Al 1.47 1.06 -2.48; Al -0.24 -2.41 -1.95; Mg 2.45 -1.41 -1.30; Mg -1.14 1.81 -2.42; O 2.59 0.89 2.05; Al -3.13 -0.14 -1.51; O 1.29 -3.03 -1.12; O 0.32 -2.66 2.33; Mg -1.30 0.12 3.33; O 1.06 3.14 1.36"}, "cell 2": {"from_its_crystal_eV": 5.14, "charge_correction_in_that_eV": 2.54, "film's_bonds_changed": {"broken": {"Al–O": 2, "Mg–O": 14}, "made": {"Al–O": 4, "Mg–O": 10}}, "neighbours_Å": "O 1.99, O 2.01, O 2.02, O 2.04, O 2.06, O 2.10", "guest's_Bader_charge_e": 2.17, "cell's_moment_μB": 3.0, "guest's_Hirshfeld_moment_μB": 2.15, "highest_filled_level": {"over_the_film's_valence_edge_eV": -0.08, "share_on_the_guest": 0.55}, "lowest_empty_level": {"over_the_film's_valence_edge_eV": 1.63, "share_on_the_guest": 0.59}, "atoms_within_3.6_Å_of_the_guest_xyz": "O 1.88 0.34 -0.54; O 0.01 1.24 1.57; O 0.79 -1.85 0.16; O -0.64 -0.60 -1.85; O -1.52 -0.82 1.12; O -0.03 1.80 -1.08; Al -0.57 0.99 -2.61; Al 2.18 -1.70 -1.01; Al -2.77 -1.37 0.00; Al 1.87 2.21 -1.13; Al 1.26 0.76 2.74; Mg -2.70 1.58 -0.75; Al -0.95 -1.33 2.78; Al -1.57 2.04 2.15; Al 3.43 0.48 0.50; Al 0.39 -3.37 1.07; O -2.21 -2.61 -1.02"}}}}, "doubts": ["The cells are too small for a higher charge, which may be stabler."], "run_times": ["the guest's starting places, by geometry alone, 2 runs: 6 s each on 4 vCPUs (AMD EPYC 9755).", "relaxations with a learned potential, and not DFT, 20 runs (106 atoms): 5 to 18 s each on one shared H100.", "relaxations at each charge, in r²SCAN at the searches' cutoff, in our DFT code, 2 runs (106 atoms): 301 to 330 s each on one H100.", "relaxations at each charge, in r²SCAN at the searches' cutoff, in our DFT code, 12 runs (106 atoms): 540 to 1,858 s each on 4 vCPUs (AMD EPYC 9755).", "relaxations of the film with the guest taken out, in r²SCAN at the searches' cutoff, in our DFT code, 3 runs (105 atoms): 295 to 670 s each on 4 vCPUs (AMD EPYC 9755).", "single points in r²SCAN, with the search for lower states, in our DFT code, 3 runs (105 atoms): 81 to 211 s each on 8 vCPUs (AMD EPYC 9755).", "single points in r²SCAN, then r²SCAN+rVV10, then PBEsol, with the search for lower states, in our DFT code, 12 runs (105 to 106 atoms): 49 to 275 s each on 8 vCPUs (AMD EPYC, AMD EPYC 9755).", "single points in HSE06, then DD-PBE0, with the search for lower states, in our DFT code, 2 runs (105 atoms): 14 to 19 s each on one H200.", "single points in HSE06, then DD-PBE0, with the search for lower states, in our DFT code, 10 runs (106 atoms): 31 to 53 s each on one H100.", "the free atom in r²SCAN, in our DFT code (1 atoms): 25 s on 8 vCPUs (AMD EPYC).", "the free atom in r²SCAN+rVV10, in our DFT code (1 atoms): 38 s on 8 vCPUs (AMD EPYC).", "the free atom in PBEsol, in our DFT code (1 atoms): 18 s on 8 vCPUs (AMD EPYC).", "the free atom in HSE06, in our DFT code (1 atoms): 29 s on 8 vCPUs (AMD EPYC).", "the free atom in DD-PBE0, in our DFT code (1 atoms): 49 s on 8 vCPUs (AMD EPYC 9755).", "the guest's own crystal, relaxed in r²SCAN, in our DFT code (2 atoms): 18 s on 8 vCPUs (AMD EPYC).", "the guest's own crystal, relaxed in r²SCAN+rVV10, in our DFT code (2 atoms): 19 s on 8 vCPUs (AMD EPYC).", "the guest's own crystal, relaxed in PBEsol, in our DFT code (2 atoms): 13 s on 8 vCPUs (AMD EPYC)."]}